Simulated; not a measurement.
{"formula": "C14H13ClN2PdS", "space_group": "P-1", "property": "refractive index and optical absorption", "method": {"name": "r²SCAN+rVV10 by independent particles, moved to HSE06's gap, without excitons, local fields, phonons or spin–orbit coupling", "program": "dft", "known_error": "In our tests on three crystals of molecules or rare-gas atoms the refractive index was 6 to 9% too high, partly because their relaxed cells are denser than the measured ones."}, "notes": ["The onsets rest on HSE06's gap, which is too narrow in such crystals, and leave out excitons, which lower a real edge and so take back much of that error, or reverse it. In our two tests, that gap lay 0.3 and 0.4 eV above the measured edge of absorption."], "caution": "The crystal's structure or ground state is in some doubt; see the notes after the results.", "values": {"refractive_index_at_long_wavelengths": 2.09, "electronic_permittivity": 4.36, "refractive_index_at_589_nm": 2.4, "refractive_index_at_589_nm_by_polarisation": {"at 25° from a": 1.72, "at 26° from b": 2.27, "at 40° from c": 3.02}, "birefringence_at_long_wavelengths": 0.783, "birefringence_at_589_nm": 1.298, "abbe_number": null, "onset_of_direct_absorption_at_1_per_μm_eV": 2.35, "onset_above_band_gap_eV": 0.05, "onset_of_direct_absorption_at_10_per_μm_eV": 2.53, "direct_absorption_at_589_nm_per_μm": 0, "efficiency_of_an_ideal_solar_cell_0.5_μm_thick_by_direct_absorption_percent": 15.0}, "structure": {"cell": {"a": 7.122, "b": 8.714, "c": 11.142, "alpha": 104.97, "beta": 94.36, "gamma": 98.05}, "sites": [["N", "2i", 0.2215, 0.0818, 0.0221], ["N", "2i", 0.2614, 0.9399, 0.9858], ["H", "2i", 0.0525, 0.1588, 0.5651], ["H", "2i", 0.1144, 0.4359, 0.3768], ["H", "2i", 0.0631, 0.4679, 0.8667], ["H", "2i", 0.0966, 0.3653, 0.5704], ["H", "2i", 0.1485, 0.3618, 0.151], ["H", "2i", 0.2236, 0.9699, 0.3972], ["H", "2i", 0.2888, 0.2615, 0.5911], ["H", "2i", 0.2129, 0.3727, 0.9513], ["H", "2i", 0.2458, 0.3678, 0.7942], ["H", "2i", 0.2408, 0.0875, 0.8024], ["H", "2i", 0.2962, 0.9693, 0.5832], ["H", "2i", 0.3742, 0.6948, 0.5177], ["H", "2i", 0.4175, 0.5426, 0.6762], ["Pd", "2i", 0.2889, 0.8113, 0.1071], ["C", "2i", 0.1483, 0.2512, 0.539], ["C", "2i", 0.142, 0.3166, 0.3314], ["C", "2i", 0.1627, 0.2069, 0.4015], ["C", "2i", 0.1588, 0.2752, 0.2046], ["C", "2i", 0.2028, 0.0538, 0.3424], ["C", "2i", 0.1975, 0.1222, 0.1467], ["C", "2i", 0.2203, 0.0087, 0.2164], ["C", "2i", 0.2055, 0.4392, 0.881], ["C", "2i", 0.2777, 0.9682, 0.773], ["C", "2i", 0.2931, 0.8799, 0.8607], ["C", "2i", 0.306, 0.9001, 0.6506], ["C", "2i", 0.3424, 0.7255, 0.8248], ["C", "2i", 0.3512, 0.7456, 0.614], ["C", "2i", 0.3724, 0.6594, 0.7016], ["S", "2i", 0.383, 0.62, 0.9389], ["Cl", "2i", 0.3317, 0.6842, 0.2635]], "relaxed_in": "r²SCAN+rVV10", "starting_structure": "a measured one from the Crystallography Open Database"}, "ground_state": {"method": "r²SCAN+rVV10", "program": "dft", "energy_above_hull_meV_per_atom": 259, "magnetic_order": "none"}, "notes_on_the_results": {"notes": ["Every transition is moved up by 0.68 eV, which makes the least direct gap 2.31 eV, as in HSE06. That is also its band gap.", "The transition across r²SCAN+rVV10's least direct gap, at Γ, is forbidden or nearly so: its Kane energy 2|p|²/m is under 0.01 eV. The first transition at that point whose mean Kane energy is 1 eV or more lies 3.06 eV higher.", "Some polarisation reaches 1 per μm at 2.32 eV, and at 2.68 eV all of them do, a spread of 0.35 eV. The first polarisation lies at 35° from c and the last at 30° from a, 72° apart.", "Up to 9 eV, the mean ε₂, smoothed by 0.1 eV, has 6 peaks, of which the lowest in energy and the most prominent are 6.2 at 2.7 eV, 3.6 at 3.4 eV, 2.0 at 4.3 eV and 5.9 at 5.6 eV.", "The mean index rises by 1.0372 from 656 to 486 nm, for an Abbe number of 1.3, which doesn't count, since the crystal absorbs at or near those wavelengths.", "Sunlight (AM1.5G) offers 8.9 mA/cm² above the band gap of 2.31 eV, of which a film 500 nm thick on a mirror, with no reflection at its front, absorbs 8.1. With only the radiative loss of a perfect absorber with that gap, a film's efficiency would be 15.0%.", "The remaining notes are on the crystal's structure and ground state.", "In our tests on crystals of molecules, so narrow a gap in r²SCAN+rVV10 was typically 25 to 40% narrower than HSE06's."]}, "run_times": {"this_property": ["HSE06 single point with band energies (64 atoms, 18 k-points, bands at 6 k-points): 39 s on 32 vCPUs (AMD EPYC).", "r²SCAN+rVV10 single point with independent-particle optics (64 atoms, 30 k-points, 277 bands, k·p interpolation between the k-points): 61 s on 16 vCPUs (AMD EPYC).", "r²SCAN+rVV10 single point with independent-particle optics (64 atoms, 30 k-points, 1 k-point for the optics, 94 empty bands): 44 s on 16 vCPUs (AMD EPYC).", "Together these used 49 vCPU-minutes."]}}